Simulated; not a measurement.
{"formula": "W3B2", "space_group": "P4/mbm", "property": "plasma frequency and Fermi velocity", "method": {"name": "r²SCAN", "program": "The DFT code and BoltzTraP2 26.3.1", "known_error": "In our tests on 28 metals, its plasma frequencies missed the measured ones by 13% in the median and were mostly too high, most of all in the magnets Fe and FeSn, at 1.7 and 2.6 times the measured."}, "notes": ["BoltzTraP2 interpolated the bands from 1134 irreducible k-points. The sums over the Fermi surface are at 300 K, without spin–orbit coupling. The plasma frequency is Drude's, unscreened. All electrons are taken to have one mean free path λ, which isn't calculated. Correlations that make electrons heavier are left out."], "values": {"plasma_frequency_eV": 6.05, "rms_fermi_velocity_1e5_m_per_s": 6.32, "resistivity_times_mean_free_path_1e-16_ohm_m2": 9.26, "lowest_plasma_frequency_eV": 5.49, "highest_plasma_frequency_eV": 6.31, "resistivity_times_mean_free_path_along_best_axis_1e-16_ohm_m2": 8.89, "resistivity_times_mean_free_path_along_worst_axis_1e-16_ohm_m2": 10.1}, "structure": {"cell": {"a": 6.029, "c": 3.158}, "sites": [["W", "2a", 0, 0, 0], ["W", "4h", 0.1688, 0.6688, 0.5], ["B", "4g", 0.3828, 0.8828, 0]], "relaxed_in": "r²SCAN", "starting_structure": "a calculated one, made by putting other elements into a structure from the Materials Project or the Crystallography Open Database and relaxing it with the learned potential PET-OMat"}, "ground_state": {"method": "r²SCAN", "program": "dft", "energy_above_hull_meV_per_atom": 34, "magnetic_order": "none"}, "notes_on_the_results": {"notes": ["The plasma frequency is 6.31 eV in the ab plane and 5.49 along c, with a root mean square of 6.05.", "The resistivity times λ is 8.89 × 10⁻¹⁶ Ω m² in the ab plane and 10.1 along c, with a harmonic mean of 9.26."]}, "run_times": {"this_property": ["r²SCAN single point with band energies (10 atoms, 400 k-points, bands at 80 k-points): 10 s on 4 vCPUs (AMD EPYC).", "r²SCAN single point with band energies, 6 runs (10 atoms, 400 k-points): from 5 s (bands at 320 k-points) to 14 s (bands at 1,134 k-points) on 16 vCPUs (AMD EPYC), summing to 50 s.", "BoltzTraP2, band interpolation and Boltzmann transport, 4 runs (10 atoms, 6 bands): from 7 s (440 irreducible k-points) to 16 s (1,134 irreducible k-points) on 4 vCPUs (AMD EPYC), summing to 42 s.", "Together these used 17 vCPU-minutes."]}}